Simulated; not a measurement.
{"material": "amorphous Hf₀.₈Sr₀.₂O₁.₈ on GaN", "family": "amorphous insulators on GaN and silicon carbide", "design": {"channel": "GaN", "host": "Hf", "guest": "Sr", "share": 0.2, "nitrogen": 0}, "what": "one cell of amorphous Hf₀.₈Sr₀.₂O₁.₈", "formula": "Hf28Sr7O63", "method": "Quenched from the melt with the learned potential PET-MAD, which also gave the vibrations, and relaxed with its cell in r²SCAN (our DFT code). The gap with vibrations is from one snapshot, so its difference from the gap at rest is noisy. A gap is at Γ. It passes over one filled level for every 20 anions, and up to as many empty ones that are spread over fewer than ten atoms. The optical permittivity is from r²SCAN in VASP.", "check_against_measurements": {"summary": "Barriers for holes were compared with 18 photoemission values from three groups, mostly of simple oxides on GaN. A change of insulator within one group's values was 0.63 eV off, against 1.03 eV for predicting no change, but among the metal oxides alone it was hardly better than predicting no change. Barriers for electrons failed the same check (1.6 eV off, no better than no change), and oxynitrides, the interface's own dipole and the other properties are unchecked.", "properties": {"barrier for holes": {"bar": "missed, with an error in a change of 0.63 eV, where 0.5 was allowed and predicting no change gives 1.03", "least_change_taken_as_resolved": "0.65 eV"}}, "failed": {"barrier for electrons": "an error in a change of 1.63 eV, against a bar of 0.50 and 1.60 for predicting no change"}}, "known_limit": "Against 12 measured cases on GaN and SiC, ten of this method's conduction edges were within about 0.8 eV, as often high as low. MgO's was about 3 eV too low, and that of an oxide of Al and Ti 1.5 eV too high. So a change in the barrier for electrons between insulators was no better than predicting none.", "caveats": ["By our own rule, a cell is partly crystallised if its cations' strongest Bragg peak is over half a perfect crystal's. Glassy ones have 0.15 to 0.4 of it, and some lie between.", "The hybrid's gaps of these glasses can miss those of real films by about 2 eV either way. Silica's is 9.9 eV against a measured 8.9 (Afanas'ev and Stesmans, 2000), and MgO's barriers on GaN are 2.3 eV for holes and 0.1 for electrons, against a measured 1.2 and 2.8 (Supardan and colleagues, 2019)."], "quench_ps": 13.8, "partly_crystallised": false, "density_g_cm3": 7.964, "optical_permittivity_zz": 3.924, "gap_ev": {"r2scan": 4.702, "hse06": 5.729, "dielectric_dependent_pbe0": 6.519, "dielectric_dependent_pbe0_with_vibrations": 6.376}, "cations": {"Hf": {"anions_around": 5.893, "median_bond_angstrom": 2.088}, "Sr": {"anions_around": 7.0, "median_bond_angstrom": 2.625}}, "largest_force_left_ev_angstrom": 0.051, "structure_from_learned_potential": {"lattice_angstrom": [[11.147, 0.0, 0.0], [0.0, 11.147, 0.0], [0.0, 0.0, 11.147]], "sites_fractional": [["Hf", 0.1892, 0.0362, 0.8589], ["O", 0.5363, 0.341, 0.0901], ["O", 0.0695, 0.0901, 0.2271], ["O", 0.2285, 0.4833, 0.7822], ["Hf", 0.0263, 0.145, 0.5899], ["Hf", 0.6041, 0.3889, 0.9232], ["Sr", 0.3113, 0.2916, 0.6999], ["Hf", 0.7382, 0.225, 0.7295], ["O", 0.0292, 0.8672, 0.4479], ["O", 0.2971, 0.8998, 0.5404], ["O", 0.4566, 0.912, 0.9942], ["Hf", 0.1664, 0.776, 0.5455], ["O", 0.277, 0.1781, 0.286], ["O", 0.2988, 0.9002, 0.7883], ["O", 0.8694, 0.597, 0.1843], ["Hf", 0.8487, 0.5271, 0.0198], ["Hf", 0.9503, 0.0015, 0.3332], ["O", 0.1749, 0.4063, 0.2955], ["Hf", 0.8744, 0.959, 0.8243], ["Sr", 0.7832, 0.5973, 0.7152], ["O", 0.6068, 0.047, 0.1002], ["O", 0.2236, 0.6543, 0.4315], ["O", 0.3777, 0.747, 0.1152], ["O", 0.6726, 0.5573, 0.9688], ["Sr", 0.5977, 0.3776, 0.4737], ["Hf", 0.9589, 0.4185, 0.5476], ["O", 0.2409, 0.6834, 0.6798], ["O", 0.3807, 0.459, 0.5632], ["Hf", 0.1035, 0.6115, 0.7842], ["Hf", 0.043, 0.508, 0.2184], ["Hf", 0.8828, 0.8452, 0.5652], ["O", 0.4809, 0.4382, 0.8047], ["O", 0.8439, 0.133, 0.8399], ["O", 0.792, 0.3479, 0.0421], ["Hf", 0.7943, 0.5766, 0.3668], ["Hf", 0.1013, 0.2397, 0.3389], ["O", 0.7682, 0.7269, 0.4888], ["Hf", 0.6424, 0.055, 0.4298], ["O", 0.607, 0.2143, 0.8642], ["O", 0.4363, 0.6834, 0.8557], ["Hf", 0.7513, 0.934, 0.1482], ["O", 0.127, 0.1633, 0.7399], ["O", 0.3873, 0.1195, 0.5667], ["O", 0.9014, 0.2684, 0.6421], ["O", 0.447, 0.793, 0.3398], ["Sr", 0.5448, 0.58, 0.1624], ["Hf", 0.3086, 0.4728, 0.3976], ["O", 0.9447, 0.1729, 0.4208], ["O", 0.9749, 0.5298, 0.3961], ["O", 0.431, 0.3539, 0.3386], ["O", 0.9226, 0.6284, 0.8928], ["O", 0.8239, 0.0916, 0.2188], ["Hf", 0.316, 0.0379, 0.4188], ["O", 0.1704, 0.6949, 0.9268], ["Hf", 0.4919, 0.8988, 0.1869], ["Hf", 0.3913, 0.5745, 0.7156], ["O", 0.659, 0.1806, 0.5738], ["O", 0.1478, 0.0902, 0.4619], ["O", 0.5543, 0.9336, 0.5397], ["O", 0.8101, 0.8957, 0.9798], ["O", 0.213, 0.9294, 0.0196], ["O", 0.9876, 0.4939, 0.6982], ["O", 0.5639, 0.9809, 0.7942], ["O", 0.5162, 0.6714, 0.6084], ["O", 0.0182, 0.4609, 0.046], ["Hf", 0.5067, 0.0796, 0.9419], ["O", 0.9645, 0.3251, 0.2427], ["Hf", 0.2237, 0.0689, 0.1342], ["Hf", 0.5746, 0.7578, 0.4647], ["O", 0.7394, 0.392, 0.7898], ["Hf", 0.4753, 0.2255, 0.2227], ["O", 0.6258, 0.7948, 0.1199], ["Hf", 0.7935, 0.2757, 0.2103], ["O", 0.1258, 0.6662, 0.1967], ["O", 0.3652, 0.1127, 0.821], ["O", 0.7363, 0.4231, 0.2939], ["Hf", 0.279, 0.731, 0.2652], ["O", 0.2752, 0.9275, 0.2593], ["O", 0.7874, 0.4792, 0.5267], ["Sr", 0.0056, 0.2889, 0.9016], ["O", 0.4739, 0.0576, 0.3228], ["O", 0.0151, 0.7334, 0.645], ["O", 0.3645, 0.5725, 0.2695], ["O", 0.9428, 0.0005, 0.6501], ["O", 0.6394, 0.2107, 0.3136], ["O", 0.6155, 0.6105, 0.3645], ["O", 0.1515, 0.1555, 0.9904], ["Hf", 0.3218, 0.7896, 0.9418], ["O", 0.3885, 0.1318, 0.0844], ["O", 0.8079, 0.9778, 0.4553], ["Hf", 0.4261, 0.9825, 0.679], ["O", 0.0399, 0.9326, 0.8633], ["O", 0.7914, 0.829, 0.7262], ["Sr", 0.6244, 0.7872, 0.8975], ["O", 0.1116, 0.3194, 0.514], ["O", 0.905, 0.8709, 0.22], ["Sr", 0.0176, 0.793, 0.045], ["O", 0.6468, 0.9124, 0.3065]]}, "structure_after_r2scan": {"lattice_angstrom": [[11.233, -0.028, 0.129], [-0.028, 11.216, 0.209], [0.129, 0.209, 10.96]], "sites_fractional": [["Hf", 0.1885, 0.0319, 0.8604], ["O", 0.5344, 0.3465, 0.0928], ["O", 0.0752, 0.0895, 0.2296], ["O", 0.2249, 0.4797, 0.7903], ["Hf", 0.028, 0.1438, 0.5935], ["Hf", 0.6034, 0.3902, 0.9206], ["Sr", 0.3147, 0.2921, 0.7098], ["Hf", 0.7395, 0.2274, 0.7274], ["O", 0.0314, 0.8796, 0.4474], ["O", 0.2944, 0.9017, 0.5436], ["O", 0.451, 0.9104, 0.9982], ["Hf", 0.1626, 0.778, 0.5487], ["O", 0.2796, 0.1773, 0.2791], ["O", 0.2958, 0.8975, 0.7907], ["O", 0.8762, 0.6053, 0.1732], ["Hf", 0.8471, 0.5286, 0.0157], ["Hf", 0.9439, 0.0069, 0.3299], ["O", 0.1804, 0.4041, 0.2693], ["Hf", 0.8715, 0.9576, 0.8254], ["Sr", 0.785, 0.5977, 0.7074], ["O", 0.6089, 0.0394, 0.0956], ["O", 0.2077, 0.6523, 0.4383], ["O", 0.3784, 0.7393, 0.1198], ["O", 0.6727, 0.5564, 0.9629], ["Sr", 0.5938, 0.3848, 0.4711], ["Hf", 0.9638, 0.421, 0.5423], ["O", 0.2393, 0.6825, 0.6827], ["O", 0.3779, 0.4615, 0.5677], ["Hf", 0.102, 0.6075, 0.7905], ["Hf", 0.0483, 0.507, 0.206], ["Hf", 0.8826, 0.8465, 0.5649], ["O", 0.4759, 0.4379, 0.809], ["O", 0.8396, 0.1293, 0.84], ["O", 0.793, 0.3467, 0.0348], ["Hf", 0.7993, 0.5796, 0.3596], ["Hf", 0.1057, 0.2423, 0.3306], ["O", 0.7764, 0.7251, 0.4862], ["Hf", 0.639, 0.0564, 0.4331], ["O", 0.6064, 0.2165, 0.8643], ["O", 0.4323, 0.6826, 0.8589], ["Hf", 0.7475, 0.9308, 0.1514], ["O", 0.1295, 0.1635, 0.7405], ["O", 0.3967, 0.1183, 0.5635], ["O", 0.9092, 0.2707, 0.6437], ["O", 0.446, 0.7866, 0.3465], ["Sr", 0.5386, 0.5771, 0.1668], ["Hf", 0.2926, 0.4595, 0.4089], ["O", 0.9528, 0.1742, 0.4232], ["O", 0.9775, 0.5284, 0.3824], ["O", 0.4205, 0.3471, 0.3489], ["O", 0.9199, 0.6311, 0.8853], ["O", 0.8196, 0.0938, 0.217], ["Hf", 0.3163, 0.0399, 0.4215], ["O", 0.1662, 0.6957, 0.9294], ["Hf", 0.4889, 0.8962, 0.1907], ["Hf", 0.3893, 0.5761, 0.719], ["O", 0.6632, 0.1812, 0.573], ["O", 0.16, 0.1099, 0.4715], ["O", 0.5537, 0.9295, 0.5435], ["O", 0.8078, 0.8876, 0.9834], ["O", 0.2101, 0.9256, 0.024], ["O", 0.9908, 0.4986, 0.6898], ["O", 0.5653, 0.9796, 0.7941], ["O", 0.5213, 0.6678, 0.6115], ["O", 0.017, 0.4634, 0.0319], ["Hf", 0.5079, 0.0763, 0.9408], ["O", 0.963, 0.3236, 0.2364], ["Hf", 0.2291, 0.0655, 0.1337], ["Hf", 0.5802, 0.7581, 0.4616], ["O", 0.7343, 0.3937, 0.779], ["Hf", 0.4696, 0.2282, 0.2257], ["O", 0.623, 0.7921, 0.1265], ["Hf", 0.7916, 0.2793, 0.2079], ["O", 0.1324, 0.6641, 0.1926], ["O", 0.3666, 0.1067, 0.8209], ["O", 0.7378, 0.43, 0.2827], ["Hf", 0.2782, 0.725, 0.2733], ["O", 0.2828, 0.9251, 0.2628], ["O", 0.7924, 0.4761, 0.5196], ["Sr", 0.0047, 0.2841, 0.9046], ["O", 0.4759, 0.0558, 0.322], ["O", 0.0131, 0.7379, 0.6496], ["O", 0.3626, 0.5696, 0.2889], ["O", 0.9455, 0.9992, 0.6493], ["O", 0.6354, 0.2156, 0.313], ["O", 0.6215, 0.6116, 0.365], ["O", 0.1568, 0.1532, 0.9893], ["Hf", 0.3179, 0.7851, 0.9475], ["O", 0.3935, 0.1325, 0.0832], ["O", 0.8038, 0.9816, 0.4589], ["Hf", 0.4274, 0.9808, 0.681], ["O", 0.0353, 0.9371, 0.8684], ["O", 0.7888, 0.831, 0.7267], ["Sr", 0.6218, 0.7841, 0.9001], ["O", 0.1263, 0.3428, 0.4962], ["O", 0.902, 0.8742, 0.2236], ["Sr", 0.0129, 0.7912, 0.0496], ["O", 0.6447, 0.9084, 0.3144]]}, "run_times": ["r²SCAN and HSE06 on the channel's crystal in our DFT code (4 atoms): 11 s on 16 vCPUs (Intel Xeon).", "melt, quench and vibrations of the glass with PET-MAD, 6 runs (98 atoms): 1,876 to 2,606 s each on 4 vCPUs (AMD EPYC).", "r²SCAN relaxation of the glass in our DFT code, 6 runs (98 atoms): 123 to 429 s each on 16 vCPUs (AMD EPYC, Intel Xeon).", "levels of the glass in our DFT code, once with HSE06 and twice with dielectric-dependent PBE0, 6 runs (98 atoms): 647 to 1,351 s each on 16 vCPUs (AMD EPYC, Intel Xeon).", "melt and quench of the insulator on the channel with PET-MAD, 10 runs (275 atoms): 570 to 1,622 s each on 16 vCPUs (AMD EPYC, Intel Xeon).", "r²SCAN relaxation of the stack in our DFT code, 10 runs (365 atoms): 509 to 1,015 s each on 16 vCPUs (AMD EPYC, Intel Xeon)."]}